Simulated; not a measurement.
{"formula": "C16H14", "space_group": "P2_1", "property": "orbital make-up of the electronic states", "method": {"name": "r²SCAN+rVV10, with Löwdin's projections of the states", "program": "our DFT code", "known_error": "In our tests on 61 crystals, our DFT code and VASP agreed within 0.05 eV on a centre and 1 point on a share nine times in ten, but another choice of orbitals often changes a share by 10 to 60% of itself, and typically moves a centre by 0.1 eV, or by 0.3 for an early metal's d and 0.7 for a metal's p."}, "notes": ["Our DFT code projects the states on free atoms' orbitals, made orthogonal by Löwdin's method, and our own script averages over energy, so counts and shares are approximate.", "A shell's centre is the mean energy of the middle 80% of its filled states, over all its element's atoms, and its marks are the means around their 10% and 90% points. Its count includes its share of the bonds, so a formally empty shell has one too.", "Energies are from the valence-band top, and states are counted down to −12 eV, or −17 for C 2p. A shell may have gaps between its marks, so its centre is a mean and needn't be a level. Weight in a distant band can pull a mark far out, and the centre too.", "The shares of the highest filled and the lowest empty state are means over any states that are degenerate with them. Those within 0.3 eV can differ, since a flatter band nearby can outweigh that state.", "The rest of the states lies in shells that aren't named, such as most elements' outer s, or in no orbital, as between the atoms.", "The remaining notes are on the crystal's structure and ground state.", "In a crystal of molecules, the gap in r²SCAN+rVV10 was typically 35 to 45% narrower than by G₀W₀ in our tests."], "values": {"filled_shells": {"C 2p": {"electrons_per_atom": 3.1, "centre_eV": -4.91, "lower_mark_eV": -11.1, "upper_mark_eV": -0.9}, "H 1s": {"electrons_per_atom": 0.7, "centre_eV": -5.7, "lower_mark_eV": -9.8, "upper_mark_eV": -2.9}}, "shares_within_0.3_eV_of_the_valence_band_top_percent": {"C 2p": 99, "the rest": 1}, "shares_within_0.3_eV_of_the_conduction_band_bottom_percent": {"C 2p": 93, "H 1s": 1, "the rest": 6}, "shares_of_the_highest_filled_state_percent": {"C 2p": 99, "the rest": 1}, "shares_of_the_lowest_empty_state_percent": {"C 2p": 94, "H 1s": 1, "the rest": 5}}, "structure": {"cell": {"a": 8.606, "b": 5.566, "c": 12.041, "beta": 110.83}, "sites": [["C", "2a", 0.0236, 0.0016, 0.1658], ["C", "2a", 0.0658, 0.6925, 0.904], ["C", "2a", 0.0668, 0.309, 0.8128], ["C", "2a", 0.1501, 0.0266, 0.5566], ["C", "2a", 0.1829, 0.0245, 0.4515], ["C", "2a", 0.1974, 0.8331, 0.6344], ["C", "2a", 0.2075, 0.0021, 0.2141], ["C", "2a", 0.2381, 0.6905, 0.95], ["C", "2a", 0.2397, 0.3087, 0.8578], ["C", "2a", 0.2629, 0.8291, 0.4216], ["C", "2a", 0.2776, 0.6381, 0.6061], ["C", "2a", 0.2971, 0.8284, 0.3096], ["C", "2a", 0.2964, 0.1509, 0.1722], ["C", "2a", 0.3098, 0.6354, 0.5012], ["C", "2a", 0.3264, 0.5, 0.9263], ["C", "2a", 0.4098, 0.6807, 0.2923], ["H", "2a", 0.0009, 0.8464, 0.9214], ["H", "2a", 0.0006, 0.1581, 0.7601], ["H", "2a", 0.0863, 0.1795, 0.5764], ["H", "2a", 0.1454, 0.1768, 0.3918], ["H", "2a", 0.1701, 0.8303, 0.7156], ["H", "2a", 0.2388, 0.273, 0.0991], ["H", "2a", 0.3023, 0.8409, 1.004], ["H", "2a", 0.3063, 0.1585, 0.8384], ["H", "2a", 0.3131, 0.4847, 0.6651], ["H", "2a", 0.3695, 0.4793, 0.4804], ["H", "2a", 0.4308, 0.1535, 0.2114], ["H", "2a", 0.4285, 0.68, 0.208], ["H", "2a", 0.4611, 0.5016, 0.961], ["H", "2a", 0.4855, 0.5588, 0.3601]], "relaxed_in": "r²SCAN+rVV10", "starting_structure": "a measured one from the Crystallography Open Database"}, "ground_state": {"method": "r²SCAN+rVV10", "program": "our DFT code", "energy_above_hull_meV_per_atom": 179, "magnetic_order": "none"}, "notes_on_the_results": {"notes": ["The remaining notes are on the crystal's structure and ground state.", "Its volume ends 6% smaller than in the measured structure from which it began. The calculation leaves out thermal and zero-point expansion."]}, "run_times": {"this_property": ["Our DFT code, r²SCAN+rVV10 single point with density of states (60 atoms, 45 k-points, 350-point k-mesh for the density of states): 2.5 min on 16 vCPUs (AMD EPYC)."]}}